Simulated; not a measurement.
{"formula": "Sr2Bi2O2Se3", "space_group": "C2/m", "property": "refractive index and optical absorption", "method": {"name": "r²SCAN with spin–orbit coupling, by independent particles, with the shift that would give HSE06's gap without the coupling, and without excitons, local fields or phonons", "program": "dft", "known_error": "In our tests it missed 15 measured gaps of compounds of Tl, Pb or Bi by 0.4 eV on average, mostly too low, and eight refractive indices were 4% too high."}, "notes": ["Each transition is smeared by 0.1 eV, which limits how well an onset is placed.", "The remaining notes are on the crystal's structure and ground state.", "Without spin–orbit coupling, the gap in r²SCAN of a compound of Pb, Bi or Po can be far wider than the real one, as it is in PbTe and Bi₂Te₃.", "With spin–orbit coupling a gap in r²SCAN is usually too narrow, so it needn't be nearer the real one than the gap without."], "caution": "Some of these results are doubtful; see the notes after them.", "values": {"refractive_index_at_long_wavelengths": 3.1, "electronic_permittivity": 9.89, "refractive_index_at_589_nm": 3.82, "refractive_index_at_589_nm_by_polarisation": {"at 4° from c": 2.53, "along b": 4.46, "nearly perpendicular to the bc plane": 4.46}, "birefringence_at_long_wavelengths": 1.158, "birefringence_at_589_nm": 1.927, "abbe_number": null, "onset_of_direct_absorption_at_1_per_μm_eV": 1.29, "onset_above_band_gap_eV": 0.06, "onset_of_direct_absorption_at_10_per_μm_eV": 1.99, "direct_absorption_at_589_nm_per_μm": 13, "efficiency_of_an_ideal_solar_cell_0.5_μm_thick_by_direct_absorption_percent": 30.8}, "structure": {"cell": {"a": 13.566, "b": 4.101, "c": 9.581, "beta": 123.17}, "sites": [["Sr", "4i", 0.1069, 0, 0.3977], ["Bi", "4i", 0.3086, 0, 0.8624], ["O", "4i", 0.3126, 0, 0.6479], ["Se", "2a", 0, 0, 0], ["Se", "4i", 0.3714, 0, 0.2858]], "relaxed_in": "r²SCAN", "starting_structure": "a measured one from the Crystallography Open Database"}, "ground_state": {"method": "r²SCAN", "program": "dft", "energy_above_hull_meV_per_atom": 0, "magnetic_order": "none"}, "notes_on_the_results": {"notes": ["Every transition is moved up by 0.20 eV, which without the coupling would make the least direct gap 1.75 eV, as in HSE06. The coupling narrows r²SCAN's least direct gap by 0.50 eV, to 1.06 eV, which the shift makes 1.26 eV. It narrows r²SCAN's band gap by 0.46 eV, and the same change turns the 1.69 eV in HSE06 into 1.23 eV.", "The absorption at 589 nm is rough: near that height above the edge, a sum on this k-mesh without the coupling is up to 60% off the converged absorption. The absorption that is given below without the coupling is the converged one.", "Some polarisation reaches 1 per μm at 1.26 eV, and at 2.08 eV all of them do, a spread of 0.82 eV. The first polarisation lies nearly perpendicular to the bc plane and the last at 4° from c, 88° apart.", "Up to 8 eV, the mean ε₂, smoothed, has peaks of 18 at 2.6 eV and 5.7 at 7.2 eV.", "Light of 589 nm lies above the direct gap, so the index there is the real part of a complex one, which we haven't tested and which can change fast with the wavelength. The mean index rises by 0.5827 from 656 to 486 nm, for an Abbe number of 4.8, which doesn't count, since the crystal absorbs at or near those wavelengths.", "The mean indices, the absorption, its onsets and the efficiency are from n and k averaged over the three principal polarisations, whose permittivities are the eigenvalues of the complex tensor. The electronic permittivity is the mean of those eigenvalues in the static limit, and so needn't be the mean index squared. At 589 nm the three polarisations have indices of 2.53, 4.46 and 4.46, and coefficients 4πk/λ of 1.1, 21 and 16 per μm. The onsets that are given for single polarisations are for linear ones, which needn't be these. Where the polarisations differ much, a real film or powder can be far from their mean, depending on its grains' size and orientation.", "Sunlight (AM1.5G) offers 38.5 mA/cm² above the band gap of 1.23 eV, of which a film 500 nm thick on a mirror, with no reflection at its front, absorbs 35.8. With only the radiative loss of a perfect absorber with that gap, a film's efficiency would be 30.8%.", "Without the coupling, by the same functional and shift, absorption would reach 1 per μm at 1.84 eV, which is 0.15 eV above its band gap of 1.69 eV; the spread between polarisations would be 0.91 eV; at 589 nm the absorption would be 2.3 per μm and the index 3.59; a film's efficiency would be 23.2%.", "The remaining notes are on the crystal's structure and ground state.", "The crystal's relaxation began in space group P2_1/c with 18 atoms in the primitive cell, and ended within 0.03 Å of the higher symmetry of space group C2/m."]}, "run_times": {"this_property": ["r²SCAN single point (9 atoms, 48 k-points): 8 s on 4 vCPUs (AMD EPYC).", "HSE06 single point with band energies (9 atoms, 81 k-points, bands at 5 k-points): 30 s on 16 vCPUs (AMD EPYC).", "r²SCAN+SOC single point with band energies (9 atoms, 48 k-points, with a search for the band edges over many further k-points): 12 s on 16 vCPUs (AMD EPYC).", "r²SCAN+SOC single point with independent-particle optics (9 atoms, 81 k-points, 2,187-point k-mesh for the optics, 104 empty bands): 15 min on 32 vCPUs (AMD EPYC).", "r²SCAN single point with independent-particle optics (9 atoms, 81 k-points, 2,187-point k-mesh for the optics, 52 empty bands): 2.7 min on 16 vCPUs (AMD EPYC).", "r²SCAN single point with independent-particle optics (9 atoms, 81 k-points, 52 empty bands): 9.2 min on 4 vCPUs (AMD EPYC).", "Together these used 9.6 vCPU-hours."]}}